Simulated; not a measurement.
{"formula": "Ti3VSe6", "space_group": "R-3", "property": "magnetic ground state among collinear orders", "method": {"name": "r²SCAN", "program": "dft", "known_error": "On metals of V to Ni other than oxides and halides in our tests, it told rightly whether a magnet has a net moment or is an antiferromagnet in 82 of 96, made strong magnets' net moments 14% too large on average, and gave moments to 13 of 22 that have no magnetic order. Its competing phases and elements may have used one too. Put on one zero, their energies agreed within 0.13 meV per atom in nine of ten, but about one magnetic run in fifty ended in another state."}, "notes": ["The moments are spins alone, and a site's is that within a sphere whose radius is about 0.4 of its atom's shortest bond.", "A label such as Ti1 counts that element's sites, in the structure's order.", "Moments that are too large can reverse the polarisation's sign, as they do in iron.", "In our tests r²SCAN made most magnetic metals' net moments too large, a few by over half. A weak moment can be several times too large, and even a large one may not be real.", "Without a U, r²SCAN can turn an insulating sulfide or selenide with moments into a metal, as r²SCAN did GaV₄S₈ in our tests, though most such metals had no gap in HSE06 either."], "caution": "Some of these results are doubtful; see the notes after them.", "structure": {"cell": {"a": 6.246, "c": 18.297}, "sites": [["Ti", "3a", 0, 0, 0], ["Ti", "6c", 0, 0, 0.3331], ["V", "3b", 0, 0, 0.5], ["Se", "18f", -0.0006, 0.3345, 0.4168]], "relaxed_in": "r²SCAN", "starting_structure": "a calculated one from the Open Quantum Materials Database"}, "values": {"magnetic_order": "ferrimagnetic", "kind_of_order_is_decided_in_this_method": true, "net_moment_μB_per_formula_unit": 1.03, "magnetisation_T": 0.058, "site_moments_μB": {"Ti1": -0.48, "Ti2": -0.38, "V": 2.13}, "spin_polarisation_at_fermi_level_percent": -82, "list_of_orders": [{"order": "parallel spins on V with Ti1 and Ti2 opposed", "energy_meV_per_magnetic_atom": 0}, {"order": "parallel spins (0.5 μB on Ti)", "energy_meV_per_magnetic_atom": 22}, {"order": "spins opposed in 1/3 of the V–V pairs at 6.25 Å and 1/6 at 7.09 Å (0.3 μB on only 5/6 of the Ti)", "energy_meV_per_magnetic_atom": 23}, {"order": "spins opposed in 2/3 of the V–V pairs at 6.25 Å and 2/3 at 7.09 Å (0.2 μB on Ti)", "energy_meV_per_magnetic_atom": 26}]}, "ground_state": {"method": "r²SCAN", "program": "dft", "energy_above_hull_meV_per_atom": 1}, "notes_on_the_results": {"notes": ["By their coarse meshes of k-points, the list's energies can be several meV off.", "The polarisation is averaged over about 0.1 eV, and is negative since it favours the minority spin.", "This is the lowest state found from nine collinear starts. The list's distances and energies, per V, are from rougher runs with fewer k-points, on the structure relaxed from parallel spins. With the two compared states relaxed and with the full k-points, the best other state whose large spins aren't parallel (spins opposed in 2/3 of the pairs at 6.25 Å and 2/3 at 7.09 Å) lies 10.8 meV per V higher. The list leaves out further states, from +39 up.", "It isn't a half-metal: the majority spin has a gap of 0.26 eV, but the Fermi level lies 0.05 eV above it."]}}